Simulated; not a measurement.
{"molecule": "HfCl4(NH3)", "what": "The cross section and rate for the ionisation of amminetetrachlorohafnium by electrons, with its polarisability, in the gas", "formula": "H3Cl4HfN", "ligands": {"NH3": "ammine"}, "about": "Each species is calculated as one molecule in vacuum, in its lowest form found. Molecules are chosen to fill series, and some have never been made.", "series": ["The ions of MCl4(NH3), in the gas", "The ions of HfCl4L (L neutral), in the gas", "The ions of HfClₙ(NH3), in the gas"], "method": {"structure": "The lowest form found of the neutral, a singlet, from starts that the learned potential OrbMol-v2 proposed. It was relaxed in ωB97X-D3(BJ), in PySCF.", "cross_section": "The binary-encounter-Bethe (BEB) model of Kim and Rudd (Phys. Rev. A 50, 3954), a formula with no fitted constant, on the binding and kinetic energies of Hartree–Fock orbitals from PySCF 2.15.1. Those are in def2-TZVP. The level with the largest share (95%) of the orbital that ωB97X-D3(BJ)'s ion lacks is moved to ωB97M-V's vertical ionisation energy, as is any that lies above that, and the others keep Hartree–Fock's energies, which are often too deep. The rates depend strongly on those levels, so they're rougher than the peak. It's the total over all the ions that a collision gives, but leaves out excitation followed by autoionisation. Orbitals of like energies are listed together. Atoms beyond Ne have that basis uncontracted, and SBKJC core potentials, after Huo and Kim (Chem. Phys. Lett. 319, 576). Ionisation from those cores is left out.", "on_G₀W₀'s_levels": "The same sum, on ωB97X-D3(BJ)'s orbitals in that basis, with their binding energies from PySCF's G₀W₀ (density-fitted, by analytic continuation), and with no level moved. Each estimates a band of the photoelectron spectrum, without spin–orbit coupling, though beyond about 20 eV a real band often breaks up into satellites. Levels that DFT puts deeper than 40 eV only keep DFT's energies, and are marked so. A level's make-up is Löwdin's, in the free atoms' orbitals.", "dipole_and_polarisability": "ωB97M-V without its VV10 term, in PySCF, with all electrons in x2c-TZVPPall and diffuse functions. The polarisability is the electronic part alone, from the dipole in small static fields."}, "checks_against_measurements": ["On 1 measured peak cross section of a transition metal's compound, BEB on Hartree–Fock's levels is off by 0.30 Å² (2.0%), but that is too few to judge. BEB on G₀W₀'s levels is off by 9.7%.", "The rates, and the cross sections away from the peak, aren't checked.", "On 23 measured first photoelectron bands of transition metals' compounds (mostly closed shells), G₀W₀ is off by a mean of 0.25 eV (2.6%) and at most 0.7 eV, which passes the limit of 5% that was set beforehand. Their deeper levels aren't checked.", "On 16 measured polarisabilities (of hydrides, halides, three metallocenes and OsO4), ωB97M-V is off by a mean of 0.31 Å³ (3.6%), which passes the limit of 6% that was set beforehand, as do its trends. It had no case like this one, so this counts as unchecked."], "vertical_ionisation_energy_eV": {"ωB97M-V": 11.11, "PBE0-D3(BJ)": 10.67, "r²SCAN-D4": 10.37, "B2GP-PLYP-D3(BJ)": 11.09, "CCSD(T)": 11.19}, "Hartree–Fock_orbitals_[binding_eV,kinetic_eV,electrons]": [[12.1, 23.9, 4, "moved to the ionisation energy"], [12.5, 27.4, 2], [12.6, 23.2, 2], [13.2, 22.4, 4], [13.5, 21.6, 4], [13.7, 25.6, 2], [14.0, 25.2, 4], [14.6, 25.3, 2], [16.3, 35.5, 2], [19.9, 36.0, 4], [29.0, 15.9, 6], [29.5, 14.8, 2], [33.9, 49.3, 2], [47.0, 43.1, 6], [83.8, 33.2, 2], [425.6, 601.8, 2]], "BEB_cross_section_Å²": {"12 eV": 0.211, "15 eV": 2.14, "20 eV": 6.72, "30 eV": 12.8, "50 eV": 17.6, "70 eV": 18.6, "100 eV": 18.0, "200 eV": 14.1, "500 eV": 8.18, "1000 eV": 4.93}, "its_peak": {"eV": 72, "Å²": 18.6}, "BEB_rate_coefficient_for_Maxwellian_electrons_m³_per_s": {"kT = 2 eV": {"value": 2.8e-16, "with_the_methods'_highest_and_lowest_ionisation_energies": [2.8e-16, 3.6e-16]}, "kT = 3 eV": {"value": 3e-15, "with_the_methods'_highest_and_lowest_ionisation_energies": [2.9e-15, 3.4e-15]}, "kT = 5 eV": {"value": 2.2e-14, "with_the_methods'_highest_and_lowest_ionisation_energies": [2.2e-14, 2.4e-14]}, "kT = 10 eV": {"value": 1.3e-13, "with_the_methods'_highest_and_lowest_ionisation_energies": [1.3e-13, 1.3e-13]}}, "on_G₀W₀'s_levels": {"G₀W₀_levels_[binding_eV,kinetic_eV,electrons,make-up]": [[11.3, 24.2, 4, "99% Cl 3p"], [11.6, 29.2, 2, "83% Cl 3p"], [11.8, 23.5, 2, "100% Cl 3p"], [12.3, 22.9, 4, "95% Cl 3p"], [12.5, 22.0, 4, "82% Cl 3p"], [12.7, 25.9, 2, "88% Cl 3p"], [13.0, 25.3, 4, "81% Cl 3p"], [13.5, 26.2, 2, "73% Cl 3p"], [14.8, 34.0, 2, "58% N 2p, 23% Cl 3p"], [18.7, 36.6, 4, "66% N 2p, 30% H 1s"], [24.3, 16.0, 6, "91% Cl 3s"], [24.7, 14.9, 2, "85% Cl 3s"], [29.8, 50.0, 2, "60% N 2s, 34% H 1s"], [42.7, 43.1, 6, "98% Hf 5p", "DFT's"], [75.0, 33.7, 2, "98% Hf 5s", "DFT's"], [394.2, 601.4, 2, "100% N 1s", "DFT's"]], "BEB_cross_section_Å²": {"12 eV": 0.214, "15 eV": 3.12, "20 eV": 8.26, "30 eV": 15.0, "50 eV": 20.1, "70 eV": 20.9, "100 eV": 20.1, "200 eV": 15.6, "500 eV": 8.96, "1000 eV": 5.39}, "its_peak": {"eV": 70, "Å²": 20.9}, "BEB_rate_coefficient_for_Maxwellian_electrons_m³_per_s": {"kT = 2 eV": 3.9e-16, "kT = 3 eV": 3.9e-15, "kT = 5 eV": 2.8e-14, "kT = 10 eV": 1.5e-13}, "agreement": "Its first level, at 11.31 eV, is 2% above ωB97M-V's vertical ionisation energy without its spin–orbit shift. Its peak is 13% above that on Hartree–Fock's levels, and its rate at kT = 3 eV is 31% above theirs."}, "in_ωB97M-V": {"dipole_moment_D": 5.5, "mean_polarisability_Å³": 15.9}, "atoms_in_ωB97X-D3(BJ)_Å": "Hf 0.000 0.000 0.000; Cl 1.514 -0.838 -1.596; Cl -1.074 1.609 -1.319; Cl -1.856 -1.339 0.550; Cl 0.855 1.410 1.680; N 1.107 -1.644 1.343; H 0.722 -1.668 2.283; H 1.006 -2.570 0.940; H 2.100 -1.443 1.418", "run_times": ["ωB97X-D3(BJ) relaxations of a neutral species, with its vibrations, and its single points in four functionals and with spin–orbit coupling, and its ions at that structure, its Hartree–Fock orbitals and its dipole in small fields, in PySCF (9 atoms): 1,024 s on 8 vCPUs (AMD EPYC).", "ωB97X-D3(BJ) single points of a neutral and its cation, with the neutral's Hartree–Fock orbitals and G0W0 levels, in PySCF (9 atoms): 100 s on 8 vCPUs (Intel Xeon)."]}